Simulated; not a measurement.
{"material": "MoPt₂Si₃ on GaAs(110)", "family": "metallic compounds on III–V and II–VI semiconductors", "design": {"semiconductor": "GaAs", "face": "(110)", "contact": "MoPt2Si3"}, "name": "MoPt₂Si₃ on GaAs(110)", "semiconductor": "GaAs", "semiconductor_face": "(110)", "contact": "MoPt2Si3", "contact_structure": "relaxed from COD 1563776", "contact_space_group": "Pmc2_1", "spin": "none, so any magnetic order is left out", "terminating_element": null, "segregated_element": null, "method": "Periodic cells of alternating semiconductor and contact, each with two interfaces and its own orientation of the contact, which takes the strain. The learned potential PET-MAD chose each cell's endings and arrangement. Our DFT code then relaxed all but the semiconductor's middle in r²SCAN (PAW, 480 eV). A barrier joins r²SCAN's Fermi level to the bulk's HSE06 band edges through the electrostatic potential in that middle, with spin–orbit coupling in the valence edge. It and the interface energy are means of the cell's two interfaces. The interface energy is against the bulk semiconductor and the strained contact, whose strain energy is the learned potential's, at the chemical potentials given, which are in the middle of any range that is left free, and against the pure element for any added atoms. That with no reservoir has each cell at the potentials that favour it least, of those that the two crystals allow. A relaxation has settled once its forces are under 0.12 eV/Å and the next step promises under 0.03 eV, or once they are under 0.35 eV/Å and two steps have gained under 0.03 eV.", "check_against_measurements": {"summary": "This method failed its comparison with measurements on such contacts. Against 47 published barriers of cleanly laid contacts on III–V crystals, nearly all pure metals and two on an antimony-covered face, it was 0.30 eV off (root mean square), and 0.19 eV too low on average. The difference between two contacts on one crystal was 0.22 eV off, which is worse than the 0.17 eV of predicting none, though the difference between two semiconductors under one metal did beat that. These compounds, the ordered alloys and interface energies are unchecked. So these values are this method's, and aren't known to be a real contact's.", "properties": {}}, "notes": ["arsenic's chemical potential is against its layers as r²SCAN relaxed them, which lie much further apart than in grey arsenic", "every interface is clean and at 0 K; the search lets the outer 3 to 4 Å of each crystal mix, which for a reactive metal can take up most or all of the contact, as that may be only 11 Å thick", "the search is short and can miss the lowest arrangement, and the barriers have no image lowering or band bending", "the k-mesh is shifted to leave out the zone's centre, so states at a band's very edge aren't sampled; a negative barrier means that the Fermi level lies in the band, and its size is rough", "VASP supplied the band edges' small steps from the k-mesh to the true extrema, and the spin–orbit shift"], "electron_barrier_eV": 0.83, "hole_barrier_eV": 0.4, "hse06_band_gap_eV": 1.23, "interface_energy_J_per_m2": 0.97, "interface_energy_with_no_reservoir_J_per_m2": 2.05, "values_are": "means over the cells", "cells_without_a_result": 0, "barrier_standard_error_eV": 0.09, "barrier_standard_error_is": "from the difference between a cell's two interfaces", "chemical_potentials_against_the_elements_eV": {"Ga": -0.45, "As": -0.45, "Mo": -1.29, "Pt": -0.65, "Si": -0.43}, "cells": [{"contact_face": "(010)", "contact_strains_percent": [3.0, -4.1], "area_angstrom2": 113.7, "formula": "As65Ga65Mo12Pt43Si54", "electron_barrier_eV": 0.77, "hole_barrier_eV": 0.45, "interface_energy_J_per_m2": 0.86, "rough_electron_barriers_at_the_semiconductors_upper_and_lower_faces_from_the_field_in_its_middle_eV": [1.0, 0.55], "k_mesh": [4, 2, 1], "largest_force_eV_per_angstrom": 0.093, "relaxation_settled": true, "thickest_mixed_layer_angstrom": 0.2, "contact_atoms": 109, "contact_atoms_over_3.6_angstrom_from_the_semiconductors": 77, "structure_from_the_learned_potential": {"lattice_angstrom": [[4.01, 5.671, 0.0], [-12.029, 11.341, 0.0], [4.87, -4.212, 40.794]], "species": ["Pt", "Pt", "Pt", "Pt", "Pt", "Pt", "Pt", "Pt", "Pt", "Pt", "Pt", "Pt", "Si", "Si", "Si", "Si", "Si", "Si", "Si", "Si", "Si", "Si", "Si", "Pt", "Pt", "Pt", "Pt", "Si", "Pt", "Pt", "Pt", "Ga", "Ga", "As", "As", "Ga", "As", "As", "Ga", "Ga", "As", "As", "As", "As", "Ga", "Ga", "Ga", "Ga", "As", "Ga", "Ga", "Ga", "Ga", "Ga", "Ga", "As", "As", "As", "As", "As", "Ga", "As", "Ga", "As", "Ga", "As", "Ga", "As", "Ga", "As", "Ga", "As", "Ga", "As", "Ga", "As", "Ga", "As", "Ga", "As", "Ga", "As", "Ga", "As", "Ga", "As", "Ga", "As", "Ga", "As", "Ga", "As", "Ga", "As", "Ga", "As", "Ga", "As", "Ga", "As", "Ga", "As", "Ga", "As", "Ga", "As", "Ga", "As", "Ga", "As", "Ga", "As", "Ga", "As", "Ga", "As", "Ga", "As", "Ga", "As", "Ga", "As", "Ga", "As", "Ga", "As", "Ga", "As", "Ga", "As", "As", "As", "As", "As", "As", "Ga", "Ga", "Ga", "Ga", "Ga", "Ga", "As", "Ga", "Ga", "As", "Ga", "As", "Ga", "As", "As", "As", "Ga", "Ga", "As", "Ga", "As", "As", "As", "Ga", "Ga", "As", "Si", "Si", "Si", "Si", "Si", "Si", "Pt", "Pt", "Pt", "Pt", "Pt", "Pt", "Pt", "Pt", "Pt", "Pt", "Pt", "Pt", "Si", "Si", "Si", "Si", "Si", "Si", "Si", "Si", "Si", "Si", "Si", "Si", "Pt", "Pt", "Pt", "Pt", "Pt", "Pt", "Mo", "Mo", "Mo", "Mo", "Mo", "Mo", "Si", "Si", "Si", "Si", "Si", "Si", "Si", "Si", "Si", "Si", "Si", "Si", "Mo", "Mo", "Mo", "Mo", "Mo", "Mo", "Pt", "Pt", "Pt", "Pt", "Pt", "Pt", "Si", "Si", "Si", "Si", "Si", "Si", "Si", "Si", "Si", "Si", "Si", "Si"], "cartesian_positions_angstrom": [[3.198, 6.166, -16.842], [-6.152, 11.959, -16.846], [-1.486, 8.982, -16.69], [1.148, 3.396, -16.693], [-8.425, 8.8, -16.699], [-3.456, 6.232, -16.689], [-3.848, 10.458, -16.17], [-5.806, 7.655, -16.139], [-1.239, 4.705, -16.097], [0.89, 7.579, -16.079], [-8.712, 13.063, -15.967], [-10.476, 10.565, -15.805], [-7.842, 10.819, -15.582], [-0.69, 2.449, -15.396], [-5.153, 5.239, -15.329], [-6.552, 13.898, -15.277], [-3.301, 8.165, -15.27], [1.658, 5.158, -15.174], [-7.291, 8.396, -14.41], [-0.578, 8.419, -14.349], [-2.527, 5.644, -14.299], [-8.157, 16.722, -14.152], [-9.757, 12.223, -13.931], [-0.091, 6.077, -13.848], [-5.23, 12.677, -13.865], [-2.672, 11.778, -13.832], [-4.966, 9.132, -13.753], [-6.687, 10.749, -13.554], [0.187, 1.935, -13.285], [-4.296, 4.711, -13.058], [-2.487, 7.703, -13.01], [1.824, 7.152, -12.822], [-5.076, 7.171, -12.246], [-8.63, 10.709, -12.233], [-3.312, 10.115, -12.201], [-5.931, 14.189, -12.119], [-0.164, 4.301, -12.1], [-8.058, 15.514, -12.045], [-10.047, 14.177, -11.809], [-2.558, 3.811, -11.494], [-2.023, 7.15, -10.316], [1.917, 7.169, -10.103], [-5.905, 12.788, -10.07], [-5.863, 6.994, -9.949], [-8.072, 17.045, -10.037], [-3.886, 11.305, -10.028], [-8.037, 11.534, -9.99], [-0.069, 5.715, -9.986], [-10.098, 12.825, -9.828], [-3.851, 5.54, -9.993], [-2.013, 8.422, -8.136], [-5.985, 14.182, -8.035], [-5.974, 8.521, -8.027], [-2.022, 2.831, -7.986], [-10.065, 14.27, -7.905], [-7.992, 9.948, -8.083], [-8.026, 15.607, -8.034], [-3.974, 9.903, -8.029], [-0.049, 4.282, -8.009], [-4.022, 4.182, -7.982], [-8.019, 11.341, -6.015], [-6.015, 12.759, -6.015], [-4.01, 5.671, -6.015], [-2.005, 7.088, -6.015], [-4.01, 11.341, -6.015], [-6.015, 7.088, -6.015], [0.0, 0.0, -6.015], [-10.024, 12.759, -6.015], [0.0, 5.671, -6.015], [2.005, 7.088, -6.015], [-6.015, 14.176, -4.01], [-8.019, 9.924, -4.01], [-2.005, 8.506, -4.01], [-4.01, 4.253, -4.01], [-6.015, 8.506, -4.01], [-4.01, 9.924, -4.01], [2.005, 2.835, -4.01], [-8.019, 15.594, -4.01], [-2.005, 2.835, -4.01], [0.0, 4.253, -4.01], [-8.019, 11.341, -2.005], [-6.015, 12.759, -2.005], [-4.01, 5.671, -2.005], [-2.005, 7.088, -2.005], [-4.01, 11.341, -2.005], [-6.015, 7.088, -2.005], [4.01, 5.671, -2.005], [-10.024, 12.759, -2.005], [0.0, 5.671, -2.005], [2.005, 7.088, -2.005], [-6.015, 14.176, 0.0], [-8.019, 9.924, 0.0], [-2.005, 8.506, 0.0], [-4.01, 4.253, 0.0], [-6.015, 8.506, 0.0], [-4.01, 9.924, 0.0], [2.005, 2.835, 0.0], [-8.019, 15.594, 0.0], [-2.005, 2.835, 0.0], [0.0, 4.253, 0.0], [-8.019, 11.341, 2.005], [-6.015, 12.759, 2.005], [-4.01, 5.671, 2.005], [-2.005, 7.088, 2.005], [-4.01, 11.341, 2.005], [-6.015, 7.088, 2.005], [0.0, 0.0, 2.005], [-10.024, 12.759, 2.005], [0.0, 5.671, 2.005], [2.005, 7.088, 2.005], [-6.015, 14.176, 4.01], [-8.019, 9.924, 4.01], [-2.005, 8.506, 4.01], [-4.01, 4.253, 4.01], [-6.015, 8.506, 4.01], [-4.01, 9.924, 4.01], [2.005, 2.835, 4.01], [-8.019, 15.594, 4.01], [-2.005, 2.835, 4.01], [0.0, 4.253, 4.01], [-8.019, 11.341, 6.015], [-6.015, 12.759, 6.015], [-4.01, 5.671, 6.015], [-2.005, 7.088, 6.015], [-4.01, 11.341, 6.015], [-6.015, 7.088, 6.015], [0.0, 0.0, 6.015], [-10.024, 12.759, 6.015], [0.0, 5.671, 6.015], [2.005, 7.088, 6.015], [-0.008, 4.252, 7.986], [-3.968, 9.975, 8.027], [-3.984, 4.262, 8.042], [-8.04, 15.56, 8.044], [-8.058, 9.894, 8.056], [-2.002, 2.862, 7.955], [-5.967, 8.559, 8.0], [-6.054, 14.141, 8.021], [-1.982, 8.516, 8.044], [-10.062, 14.152, 8.062], [-0.03, 5.738, 9.922], [2.001, 7.048, 9.854], [-3.914, 11.446, 10.009], [-8.2, 11.378, 10.017], [-5.847, 7.084, 9.946], [-8.091, 16.956, 10.075], [-6.087, 12.652, 9.987], [-3.868, 5.599, 10.123], [-1.968, 7.155, 10.091], [-10.169, 12.813, 10.148], [-3.497, 10.011, 11.893], [-1.906, 2.746, 11.802], [-6.53, 14.064, 11.879], [-0.083, 4.359, 11.899], [-5.174, 8.229, 11.954], [-8.804, 10.127, 12.108], [-8.392, 15.605, 12.142], [-3.752, 4.236, 12.22], [-1.635, 8.386, 12.249], [1.731, 2.75, 12.365], [-6.98, 9.086, 13.285], [-1.398, 1.599, 13.853], [-4.13, 7.215, 13.9], [-6.652, 12.952, 13.992], [-0.73, 5.29, 13.983], [-3.561, 10.913, 14.074], [-9.925, 11.019, 14.082], [-8.384, 16.512, 14.568], [-1.6, 7.475, 14.605], [-3.24, 5.059, 14.632], [-10.763, 13.232, 14.675], [-5.923, 10.746, 14.853], [-4.152, 13.181, 14.84], [-5.742, 6.14, 15.392], [1.028, 6.213, 15.332], [-1.02, 3.378, 15.432], [-8.286, 11.992, 15.503], [-3.76, 9.006, 15.512], [-6.302, 14.774, 15.534], [-1.118, 9.525, 16.0], [1.654, 3.947, 15.966], [-7.779, 9.603, 16.216], [-0.339, 1.112, 16.344], [-3.096, 6.716, 16.372], [-5.711, 12.44, 16.494], [-0.553, 7.128, 16.954], [-7.892, 15.683, 17.049], [-2.555, 4.291, 17.013], [-9.902, 12.86, 17.059], [-7.182, 7.115, 17.123], [-5.187, 9.97, 17.167], [-2.65, 10.473, 17.795], [-4.73, 7.592, 17.846], [-9.32, 10.561, 17.83], [1.986, 7.635, 17.772], [-7.354, 13.365, 17.885], [0.062, 4.859, 17.705], [-0.341, 9.022, 18.651], [-2.319, 6.212, 18.716], [-7.023, 9.056, 18.744], [-11.691, 11.924, 18.753], [-4.986, 11.902, 18.808], [-9.688, 14.763, 18.695], [-2.896, 8.557, 19.147], [-4.875, 5.664, 19.212], [-5.548, 14.282, 19.164], [1.791, 5.743, 19.154], [-7.54, 11.409, 19.209], [-0.226, 2.952, 19.066], [-0.545, 7.156, 20.287], [-2.522, 4.295, 20.228], [-7.214, 7.144, 20.336], [-7.893, 15.676, 20.301], [-5.207, 9.959, 20.311], [-9.89, 12.852, 20.291], [2.042, 7.64, 20.712], [0.012, 4.814, 20.702], [-4.692, 7.6, 20.765], [-9.355, 10.494, 20.747], [-2.698, 10.451, 20.778], [-7.338, 13.326, 20.752], [-0.293, 9.098, 21.587], [-2.341, 6.184, 21.665], [-7.004, 9.103, 21.654], [-11.661, 11.921, 21.714], [-5.009, 11.887, 21.686], [-9.659, 14.758, 21.686], [-2.892, 8.517, 22.363], [-4.909, 5.695, 22.417], [-5.516, 14.213, 22.342], [1.851, 5.72, 22.349], [-7.517, 11.399, 22.371], [-0.137, 2.903, 22.337], [1.3, 8.134, 23.163], [-0.698, 5.355, 23.187], [-5.529, 8.125, 23.201], [-10.073, 10.939, 23.209], [-3.504, 10.903, 23.332], [-8.062, 13.785, 23.21]]}, "structure_relaxed_in_r2scan": {"lattice_angstrom": [[4.01, 5.671, 0.0], [-12.029, 11.341, 0.0], [4.875, -4.16, 40.751]], "species": ["Pt", "Pt", "Pt", "Pt", "Pt", "Pt", "Pt", "Pt", "Pt", "Pt", "Pt", "Pt", "Si", "Si", "Si", "Si", "Si", "Si", "Si", "Si", "Si", "Si", "Si", "Pt", "Pt", "Pt", "Pt", "Si", "Pt", "Pt", "Pt", "Ga", "Ga", "As", "As", "Ga", "As", "As", "Ga", "Ga", "As", "As", "As", "As", "Ga", "Ga", "Ga", "Ga", "As", "Ga", "Ga", "Ga", "Ga", "Ga", "Ga", "As", "As", "As", "As", "As", "Ga", "As", "Ga", "As", "Ga", "As", "Ga", "As", "Ga", "As", "Ga", "As", "Ga", "As", "Ga", "As", "Ga", "As", "Ga", "As", "Ga", "As", "Ga", "As", "Ga", "As", "Ga", "As", "Ga", "As", "Ga", "As", "Ga", "As", "Ga", "As", "Ga", "As", "Ga", "As", "Ga", "As", "Ga", "As", "Ga", "As", "Ga", "As", "Ga", "As", "Ga", "As", "Ga", "As", "Ga", "As", "Ga", "As", "Ga", "As", "Ga", "As", "Ga", "As", "Ga", "As", "Ga", "As", "Ga", "As", "As", "As", "As", "As", "As", "Ga", "Ga", "Ga", "Ga", "Ga", "Ga", "As", "Ga", "Ga", "As", "Ga", "As", "Ga", "As", "As", "As", "Ga", "Ga", "As", "Ga", "As", "As", "As", "Ga", "Ga", "As", "Si", "Si", "Si", "Si", "Si", "Si", "Pt", "Pt", "Pt", "Pt", "Pt", "Pt", "Pt", "Pt", "Pt", "Pt", "Pt", "Pt", "Si", "Si", "Si", "Si", "Si", "Si", "Si", "Si", "Si", "Si", "Si", "Si", "Pt", "Pt", "Pt", "Pt", "Pt", "Pt", "Mo", "Mo", "Mo", "Mo", "Mo", "Mo", "Si", "Si", "Si", "Si", "Si", "Si", "Si", "Si", "Si", "Si", "Si", "Si", "Mo", "Mo", "Mo", "Mo", "Mo", "Mo", "Pt", "Pt", "Pt", "Pt", "Pt", "Pt", "Si", "Si", "Si", "Si", "Si", "Si", "Si", "Si", "Si", "Si", "Si", "Si"], "cartesian_positions_angstrom": [[3.172, 6.103, -16.78], [-6.151, 11.907, -16.832], [-1.465, 8.939, -16.607], [1.167, 3.373, -16.628], [-8.428, 8.742, -16.634], [-3.451, 6.258, -16.606], [-3.833, 10.418, -16.185], [-5.822, 7.634, -16.135], [-1.295, 4.646, -16.086], [0.924, 7.589, -15.991], [-8.68, 13.014, -15.95], [-10.496, 10.486, -15.816], [-7.847, 10.767, -15.592], [-0.641, 2.401, -15.403], [-5.119, 5.224, -15.314], [-6.517, 13.814, -15.24], [-3.283, 8.171, -15.201], [1.637, 5.109, -15.122], [-7.252, 8.321, -14.35], [-0.616, 8.379, -14.304], [-2.565, 5.635, -14.215], [-8.168, 16.686, -14.16], [-9.737, 12.18, -13.935], [-0.144, 5.988, -13.835], [-5.214, 12.587, -13.784], [-2.653, 11.71, -13.824], [-4.896, 9.198, -13.741], [-6.71, 10.691, -13.527], [0.218, 1.881, -13.266], [-4.305, 4.635, -12.958], [-2.468, 7.702, -12.923], [1.778, 7.278, -13.14], [-5.069, 7.2, -12.286], [-8.654, 10.702, -12.224], [-3.221, 10.09, -12.115], [-5.94, 14.171, -12.11], [-0.177, 4.302, -12.034], [-8.057, 15.526, -12.021], [-10.064, 14.228, -11.807], [-2.525, 3.607, -11.528], [-2.071, 7.094, -10.297], [1.925, 7.216, -10.038], [-5.907, 12.788, -10.055], [-5.88, 7.019, -9.976], [-8.082, 17.078, -10.047], [-3.886, 11.306, -10.018], [-8.046, 11.538, -9.987], [-0.049, 5.761, -9.972], [-10.105, 12.846, -9.833], [-3.91, 5.464, -10.102], [-2.019, 8.402, -8.138], [-5.991, 14.191, -8.028], [-5.969, 8.519, -8.026], [-2.036, 2.845, -7.956], [-10.073, 14.282, -7.904], [-7.992, 9.953, -8.078], [-8.03, 15.625, -8.044], [-3.971, 9.911, -8.017], [-0.053, 4.3, -8.006], [-4.047, 4.197, -8.001], [-8.019, 11.341, -6.015], [-6.015, 12.759, -6.015], [-4.01, 5.671, -6.015], [-2.005, 7.088, -6.015], [-4.01, 11.341, -6.015], [-6.015, 7.088, -6.015], [0.0, 0.0, -6.015], [-10.024, 12.759, -6.015], [0.0, 5.671, -6.015], [2.005, 7.088, -6.015], [-6.015, 14.176, -4.01], [-8.019, 9.924, -4.01], [-2.005, 8.506, -4.01], [-4.01, 4.253, -4.01], [-6.015, 8.506, -4.01], [-4.01, 9.924, -4.01], [2.005, 2.835, -4.01], [-8.019, 15.594, -4.01], [-2.005, 2.835, -4.01], [0.0, 4.253, -4.01], [-8.019, 11.341, -2.005], [-6.015, 12.759, -2.005], [-4.01, 5.671, -2.005], [-2.005, 7.088, -2.005], [-4.01, 11.341, -2.005], [-6.015, 7.088, -2.005], [4.01, 5.671, -2.005], [-10.024, 12.759, -2.005], [0.0, 5.671, -2.005], [2.005, 7.088, -2.005], [-6.015, 14.176, 0.0], [-8.019, 9.924, 0.0], [-2.005, 8.506, 0.0], [-4.01, 4.253, 0.0], [-6.015, 8.506, 0.0], [-4.01, 9.924, 0.0], [2.005, 2.835, 0.0], [-8.019, 15.594, 0.0], [-2.005, 2.835, 0.0], [0.0, 4.253, 0.0], [-8.019, 11.341, 2.005], [-6.015, 12.759, 2.005], [-4.01, 5.671, 2.005], [-2.005, 7.088, 2.005], [-4.01, 11.341, 2.005], [-6.015, 7.088, 2.005], [0.0, 0.0, 2.005], [-10.024, 12.759, 2.005], [0.0, 5.671, 2.005], [2.005, 7.088, 2.005], [-6.015, 14.176, 4.01], [-8.019, 9.924, 4.01], [-2.005, 8.506, 4.01], [-4.01, 4.253, 4.01], [-6.015, 8.506, 4.01], [-4.01, 9.924, 4.01], [2.005, 2.835, 4.01], [-8.019, 15.594, 4.01], [-2.005, 2.835, 4.01], [0.0, 4.253, 4.01], [-8.019, 11.341, 6.015], [-6.015, 12.759, 6.015], [-4.01, 5.671, 6.015], [-2.005, 7.088, 6.015], [-4.01, 11.341, 6.015], [-6.015, 7.088, 6.015], [0.0, 0.0, 6.015], [-10.024, 12.759, 6.015], [0.0, 5.671, 6.015], [2.005, 7.088, 6.015], [-0.009, 4.248, 7.973], [-3.978, 9.99, 8.028], [-3.997, 4.249, 8.035], [-8.047, 15.569, 8.038], [-8.061, 9.89, 8.043], [-2.008, 2.86, 7.955], [-5.97, 8.559, 8.0], [-6.064, 14.143, 8.018], [-2.007, 8.52, 8.035], [-10.061, 14.152, 8.058], [-0.03, 5.729, 9.9], [1.995, 7.054, 9.852], [-3.936, 11.488, 9.993], [-8.212, 11.37, 10.009], [-5.85, 7.095, 9.943], [-8.094, 16.95, 10.084], [-6.113, 12.667, 9.978], [-3.913, 5.563, 10.125], [-1.994, 7.114, 10.055], [-10.176, 12.819, 10.126], [-3.538, 10.045, 11.87], [-1.907, 2.715, 11.834], [-6.548, 14.052, 11.902], [-0.094, 4.354, 11.872], [-5.192, 8.254, 11.958], [-8.817, 10.108, 12.09], [-8.403, 15.61, 12.148], [-3.769, 4.18, 12.243], [-1.715, 8.386, 12.18], [1.728, 2.74, 12.367], [-7.002, 9.082, 13.278], [-1.326, 1.609, 13.888], [-4.108, 7.225, 13.905], [-6.6, 12.94, 14.023], [-0.72, 5.294, 13.945], [-3.591, 10.934, 14.058], [-9.914, 11.022, 14.081], [-8.4, 16.476, 14.645], [-1.568, 7.462, 14.614], [-3.242, 5.0, 14.684], [-10.766, 13.215, 14.694], [-5.927, 10.693, 14.905], [-4.116, 13.189, 14.883], [-5.719, 6.136, 15.361], [1.028, 6.217, 15.296], [-0.97, 3.417, 15.42], [-8.276, 12.009, 15.486], [-3.703, 9.015, 15.497], [-6.277, 14.788, 15.527], [-1.164, 9.524, 16.025], [1.642, 3.945, 15.966], [-7.802, 9.617, 16.204], [-0.305, 1.118, 16.369], [-3.126, 6.716, 16.35], [-5.69, 12.432, 16.493], [-0.485, 7.15, 16.968], [-7.877, 15.68, 17.062], [-2.522, 4.299, 17.006], [-9.855, 12.868, 17.079], [-7.158, 7.137, 17.133], [-5.174, 9.98, 17.173], [-2.663, 10.49, 17.792], [-4.73, 7.624, 17.834], [-9.329, 10.567, 17.823], [1.996, 7.662, 17.743], [-7.339, 13.377, 17.872], [0.063, 4.868, 17.7], [-0.333, 9.041, 18.656], [-2.323, 6.219, 18.686], [-7.02, 9.067, 18.774], [-11.69, 11.925, 18.773], [-4.991, 11.9, 18.843], [-9.681, 14.765, 18.735], [-2.901, 8.565, 19.125], [-4.882, 5.696, 19.166], [-5.546, 14.289, 19.148], [1.793, 5.767, 19.113], [-7.554, 11.429, 19.178], [-0.214, 2.955, 19.05], [-0.554, 7.168, 20.284], [-2.517, 4.315, 20.212], [-7.238, 7.16, 20.362], [-7.881, 15.685, 20.32], [-5.218, 9.965, 20.331], [-9.887, 12.858, 20.326], [2.044, 7.665, 20.687], [0.029, 4.826, 20.677], [-4.698, 7.608, 20.754], [-9.349, 10.499, 20.748], [-2.694, 10.463, 20.756], [-7.33, 13.332, 20.766], [-0.293, 9.111, 21.588], [-2.352, 6.188, 21.657], [-7.005, 9.106, 21.698], [-11.673, 11.933, 21.748], [-5.014, 11.884, 21.723], [-9.649, 14.77, 21.728], [-2.847, 8.514, 22.316], [-4.879, 5.687, 22.389], [-5.465, 14.216, 22.318], [1.897, 5.742, 22.315], [-7.483, 11.396, 22.36], [-0.103, 2.918, 22.302], [1.32, 8.15, 23.134], [-0.684, 5.376, 23.15], [-5.5, 8.114, 23.204], [-10.077, 10.941, 23.18], [-3.47, 10.897, 23.307], [-8.02, 13.788, 23.24]]}}, {"contact_face": "(010)", "contact_strains_percent": [3.1, -4.2], "area_angstrom2": 113.7, "formula": "As67Ga69Mo24Pt61Si78", "electron_barrier_eV": 0.85, "hole_barrier_eV": 0.38, "interface_energy_J_per_m2": 0.99, "k_mesh": [6, 2, 1], "largest_force_eV_per_angstrom": 0.106, "relaxation_settled": true, "thickest_mixed_layer_angstrom": 0.8, "contact_atoms": 163, "contact_atoms_over_3.6_angstrom_from_the_semiconductors": 132, "structure_from_the_learned_potential": {"lattice_angstrom": [[0.0, 5.671, 0.0], [-20.049, 0.0, 0.0], [8.108, 2.683, 48.439]], "species": ["Si", "Si", "Si", "Si", "Si", "Si", "Si", "Si", "Si", "Si", "Si", "Si", "Pt", "Pt", "Pt", "Pt", "Pt", "Pt", "Pt", "Pt", "Pt", "Pt", "Pt", "Pt", "Si", "Si", "Si", "Si", "Si", "Si", "Ga", "As", "As", "As", "Ga", "As", "As", "Ga", "Ga", "Ga", "Pt", "Ga", "Ga", "Ga", "As", "Ga", "Ga", "As", "As", "As", "As", "As", "As", "As", "As", "As", "Ga", "Ga", "Ga", "Ga", "Ga", "Ga", "Ga", "Ga", "Ga", "Ga", "As", "As", "As", "As", "As", "Ga", "As", "Ga", "As", "Ga", "As", "Ga", "As", "Ga", "As", "Ga", "As", "Ga", "As", "Ga", "As", "Ga", "As", "Ga", "As", "Ga", "As", "Ga", "As", "Ga", "As", "Ga", "As", "Ga", "As", "Ga", "As", "Ga", "As", "Ga", "As", "Ga", "As", "Ga", "As", "Ga", "As", "Ga", "As", "Ga", "As", "Ga", "As", "Ga", "As", "Ga", "As", "Ga", "As", "Ga", "As", "Ga", "As", "Ga", "As", "Ga", "As", "Ga", "As", "Ga", "As", "Ga", "As", "Ga", "As", "As", "As", "As", "As", "Ga", "Ga", "As", "Ga", "Ga", "Ga", "Ga", "Ga", "Ga", "Ga", "As", "As", "As", "As", "As", "Ga", "Ga", "Ga", "Ga", "Ga", "As", "As", "Pt", "Pt", "Pt", "Pt", "Pt", "Pt", "Pt", "Pt", "Pt", "Pt", "Pt", "Pt", "Si", "Si", "Si", "Si", "Si", "Si", "Si", "Si", "Si", "Si", "Si", "Si", "Pt", "Pt", "Pt", "Pt", "Pt", "Pt", "Mo", "Mo", "Mo", "Mo", "Mo", "Mo", "Si", "Si", "Si", "Si", "Si", "Si", "Si", "Si", "Si", "Si", "Si", "Si", "Mo", "Mo", "Mo", "Mo", "Mo", "Mo", "Pt", "Pt", "Pt", "Pt", "Pt", "Pt", "Si", "Si", "Si", "Si", "Si", "Si", "Si", "Si", "Si", "Si", "Si", "Si", "Pt", "Pt", "Pt", "Pt", "Pt", "Pt", "Pt", "Pt", "Pt", "Pt", "Pt", "Pt", "Si", "Si", "Si", "Si", "Si", "Si", "Si", "Si", "Si", "Si", "Si", "Si", "Pt", "Pt", "Pt", "Pt", "Pt", "Pt", "Mo", "Mo", "Mo", "Mo", "Mo", "Mo", "Si", "Si", "Si", "Si", "Si", "Si", "Si", "Si", "Si", "Si", "Si", "Si", "Mo", "Mo", "Mo", "Mo", "Mo", "Mo", "Pt", "Pt", "Pt", "Pt", "Pt", "Pt"], "cartesian_positions_angstrom": [[-15.622, 3.278, -18.974], [-12.29, 3.226, -18.927], [-8.917, 3.261, -18.91], [-18.98, 3.214, -18.896], [-5.614, 3.225, -18.844], [-2.234, 3.275, -18.858], [-13.967, 1.175, -18.189], [-7.252, 1.205, -18.053], [-0.592, 1.213, -18.04], [-10.632, 1.338, -18.022], [-17.272, 1.336, -18.041], [-3.924, 1.336, -17.927], [-15.76, 5.171, -17.446], [-18.775, 5.096, -17.338], [-5.468, 5.145, -17.291], [-9.128, 5.096, -17.371], [-2.372, 5.151, -17.335], [-12.129, 5.19, -17.304], [-15.411, 2.396, -16.644], [-8.814, 2.312, -16.573], [-12.544, 2.384, -16.603], [-19.048, 2.316, -16.555], [-5.797, 2.413, -16.453], [-2.061, 2.425, -16.447], [-14.007, 4.403, -15.993], [-7.34, 4.322, -15.954], [-0.518, 4.317, -15.939], [-17.225, 3.839, -15.896], [-10.65, 3.718, -15.879], [-3.919, 3.976, -15.786], [-11.549, 5.615, -14.621], [-14.046, 1.863, -14.485], [-9.667, 1.488, -14.217], [-18.268, 1.447, -14.185], [-16.473, 5.4, -14.222], [-5.821, 1.445, -14.091], [-2.084, 1.44, -14.09], [-7.735, 5.618, -13.947], [-0.17, 5.616, -13.926], [-3.953, 5.541, -13.91], [-13.908, 5.156, -13.802], [-9.966, 2.847, -12.171], [-18.104, 2.79, -12.119], [-14.015, 2.842, -12.137], [-12.024, 4.322, -12.137], [-5.957, 2.806, -12.041], [-2.027, 2.8, -12.034], [-16.053, 4.259, -12.022], [-7.962, 4.231, -11.976], [-0.027, 4.217, -11.954], [-3.991, 4.231, -11.878], [-10.034, 1.443, -10.1], [-14.032, 1.409, -10.105], [-18.043, 1.416, -10.055], [-6.012, 1.406, -10.013], [-1.996, 1.4, -10.007], [-12.021, 5.67, -10.058], [-16.045, 5.678, -10.01], [-8.022, 5.679, -10.009], [-20.046, 5.656, -9.986], [-4.004, 5.674, -9.938], [-14.025, 2.821, -8.056], [-10.032, 2.827, -8.046], [-18.036, 2.828, -8.032], [-6.026, 2.838, -8.021], [-1.995, 2.831, -8.019], [-12.03, 4.258, -8.039], [-16.029, 4.246, -8.018], [-8.034, 4.255, -8.012], [-20.037, 4.243, -7.993], [-4.008, 4.233, -7.976], [-12.029, 0.0, -6.015], [-14.034, 1.418, -6.015], [-8.019, 0.0, -6.015], [-10.024, 1.418, -6.015], [-4.01, 0.0, -6.015], [-6.015, 1.418, -6.015], [0.0, 0.0, -6.015], [-2.005, 1.418, -6.015], [-16.039, 0.0, -6.015], [-18.044, 1.418, -6.015], [-10.024, 2.835, -4.01], [-12.029, 4.253, -4.01], [-6.015, 2.835, -4.01], [-8.019, 4.253, -4.01], [-2.005, 2.835, -4.01], [-4.01, 4.253, -4.01], [-18.044, 2.835, -4.01], [0.0, 4.253, -4.01], [-14.034, 2.835, -4.01], [-16.039, 4.253, -4.01], [-8.019, 0.0, -2.005], [-10.024, 1.418, -2.005], [-4.01, 0.0, -2.005], [-6.015, 1.418, -2.005], [0.0, 0.0, -2.005], [-2.005, 1.418, -2.005], [-16.039, 0.0, -2.005], [-18.044, 1.418, -2.005], [-12.029, 0.0, -2.005], [-14.034, 1.418, -2.005], [-6.015, 2.835, 0.0], [-8.019, 4.253, 0.0], [-2.005, 2.835, 0.0], [-4.01, 4.253, 0.0], [-18.044, 2.835, 0.0], [0.0, 4.253, 0.0], [-14.034, 2.835, 0.0], [-16.039, 4.253, 0.0], [-10.024, 2.835, 0.0], [-12.029, 4.253, 0.0], [-4.01, 0.0, 2.005], [-6.015, 1.418, 2.005], [0.0, 0.0, 2.005], [-2.005, 1.418, 2.005], [-16.039, 0.0, 2.005], [-18.044, 1.418, 2.005], [-12.029, 0.0, 2.005], [-14.034, 1.418, 2.005], [-8.019, 0.0, 2.005], [-10.024, 1.418, 2.005], [-2.005, 2.835, 4.01], [-4.01, 4.253, 4.01], [-18.044, 2.835, 4.01], [0.0, 4.253, 4.01], [-14.034, 2.835, 4.01], [-16.039, 4.253, 4.01], [-10.024, 2.835, 4.01], [-12.029, 4.253, 4.01], [-6.015, 2.835, 4.01], [-8.019, 4.253, 4.01], [0.0, 0.0, 6.015], [-2.005, 1.418, 6.015], [-16.039, 0.0, 6.015], [-18.044, 1.418, 6.015], [-12.029, 0.0, 6.015], [-14.034, 1.418, 6.015], [-8.019, 0.0, 6.015], [-10.024, 1.418, 6.015], [-4.01, 0.0, 6.015], [-6.015, 1.418, 6.015], [-16.025, 4.174, 7.882], [-12.041, 4.169, 7.921], [-20.036, 4.213, 7.974], [-8.033, 4.275, 8.011], [-14.043, 2.776, 8.041], [-18.021, 2.799, 8.041], [-4.013, 4.365, 8.199], [-10.019, 2.8, 8.072], [-6.006, 2.9, 8.047], [-2.038, 2.862, 8.061], [-12.135, 5.652, 9.796], [-15.972, 5.53, 9.842], [-19.848, 5.708, 9.875], [-8.115, 5.628, 10.08], [-14.095, 1.386, 10.084], [-17.843, 1.4, 10.076], [-10.155, 1.402, 10.147], [-1.873, 1.493, 10.163], [-6.127, 1.621, 10.237], [-4.024, 5.809, 10.441], [-6.096, 4.015, 11.592], [-15.847, 3.948, 11.701], [-9.111, 3.97, 11.709], [-2.45, 3.67, 11.731], [-12.444, 4.147, 11.781], [-19.27, 4.135, 11.782], [-14.054, 2.212, 12.51], [-17.692, 2.192, 12.506], [-10.806, 2.178, 12.558], [-7.462, 2.064, 12.65], [-0.703, 2.057, 12.597], [-4.337, 2.06, 12.696], [-4.188, 4.948, 12.946], [-14.174, 5.047, 13.36], [-17.533, 5.029, 13.313], [-0.922, 4.948, 13.363], [-10.772, 5.015, 13.365], [-7.56, 4.983, 13.447], [-15.858, 1.172, 13.877], [-2.506, 1.11, 13.97], [-9.185, 1.128, 14.07], [-12.479, 1.122, 14.063], [-19.186, 1.092, 14.114], [-5.898, 1.03, 14.134], [-14.181, 3.136, 14.841], [-17.528, 3.084, 14.829], [-7.52, 3.092, 14.895], [-4.182, 3.083, 14.851], [-10.841, 3.075, 14.88], [-0.836, 3.099, 14.874], [-15.929, 4.947, 15.586], [-2.646, 4.928, 15.578], [-5.703, 4.879, 15.645], [-12.427, 4.917, 15.67], [-19.154, 4.895, 15.652], [-9.283, 4.914, 15.712], [-12.543, 2.09, 16.525], [-15.848, 2.101, 16.479], [-19.231, 2.07, 16.515], [-2.495, 2.083, 16.502], [-5.861, 2.059, 16.533], [-9.161, 2.08, 16.548], [-10.862, 0.344, 17.13], [-14.203, 0.228, 16.907], [-17.525, 0.316, 17.043], [-0.866, 0.204, 16.903], [-4.163, 0.322, 17.098], [-7.498, 0.197, 16.941], [-10.858, 3.154, 18.044], [-14.211, 3.058, 18.133], [-17.531, 3.151, 18.003], [-0.835, 3.047, 18.14], [-4.167, 3.134, 18.036], [-7.506, 3.045, 18.171], [-12.565, 4.934, 18.585], [-15.848, 4.937, 18.551], [-19.236, 4.931, 18.558], [-2.481, 4.92, 18.57], [-5.858, 4.919, 18.588], [-9.158, 4.929, 18.593], [-12.48, 2.105, 19.506], [-15.942, 2.108, 19.497], [-19.136, 2.102, 19.492], [-2.559, 2.094, 19.509], [-5.77, 2.093, 19.52], [-9.252, 2.099, 19.519], [-10.865, 0.249, 20.204], [-14.211, 0.315, 20.189], [-17.54, 0.25, 20.184], [-0.822, 0.307, 20.182], [-4.162, 0.242, 20.205], [-7.509, 0.301, 20.2], [-12.555, 4.003, 21.005], [-15.861, 4.001, 20.994], [-19.216, 3.999, 20.986], [-2.478, 3.994, 21.006], [-5.852, 3.995, 21.013], [-9.184, 4.0, 21.012], [-10.877, 2.061, 21.914], [-14.213, 2.09, 21.877], [-17.54, 2.058, 21.917], [-0.819, 2.082, 21.871], [-4.164, 2.056, 21.914], [-7.518, 2.08, 21.875], [-10.874, 4.896, 22.495], [-14.216, 4.925, 22.533], [-17.538, 4.894, 22.482], [-0.816, 4.918, 22.526], [-4.161, 4.893, 22.491], [-7.52, 4.917, 22.531], [-12.555, 1.161, 23.404], [-15.863, 1.16, 23.41], [-19.213, 1.157, 23.407], [-2.476, 1.158, 23.396], [-5.852, 1.159, 23.391], [-9.188, 1.16, 23.394], [-10.877, 3.082, 24.207], [-14.21, 3.146, 24.223], [-17.535, 3.082, 24.214], [-0.809, 3.141, 24.215], [-4.161, 3.08, 24.2], [-7.521, 3.134, 24.206], [-12.487, 4.933, 24.905], [-15.946, 4.938, 24.92], [-19.121, 4.932, 24.907], [-2.544, 4.929, 24.897], [-5.78, 4.926, 24.884], [-9.27, 4.932, 24.896], [-12.568, 2.088, 25.836], [-15.85, 2.095, 25.843], [-19.224, 2.088, 25.843], [-2.466, 2.087, 25.816], [-5.865, 2.081, 25.805], [-9.18, 2.09, 25.81], [-10.873, 0.311, 26.374], [-14.217, 0.217, 26.284], [-17.528, 0.314, 26.414], [-0.817, 0.214, 26.259], [-4.158, 0.306, 26.35], [-7.528, 0.217, 26.227], [-10.88, 3.154, 27.318], [-14.204, 3.051, 27.499], [-17.532, 3.148, 27.354], [-0.827, 3.044, 27.485], [-4.163, 3.162, 27.276], [-7.518, 3.055, 27.43], [-12.556, 4.916, 27.895], [-15.853, 4.92, 27.952], [-19.221, 4.908, 27.895], [-2.48, 4.917, 27.89], [-5.862, 4.903, 27.834], [-9.182, 4.914, 27.873], [-12.451, 2.087, 28.808], [-15.945, 2.078, 28.765], [-19.137, 2.08, 28.81], [-2.608, 2.076, 28.713], [-5.752, 2.057, 28.726], [-9.261, 2.073, 28.683]]}, "structure_relaxed_in_r2scan": {"lattice_angstrom": [[0.0, 5.671, 0.0], [-20.049, 0.0, 0.0], [8.103, 2.671, 48.389]], "species": ["Si", "Si", "Si", "Si", "Si", "Si", "Si", "Si", "Si", "Si", "Si", "Si", "Pt", "Pt", "Pt", "Pt", "Pt", "Pt", "Pt", "Pt", "Pt", "Pt", "Pt", "Pt", "Si", "Si", "Si", "Si", "Si", "Si", "Ga", "As", "As", "As", "Ga", "As", "As", "Ga", "Ga", "Ga", "Pt", "Ga", "Ga", "Ga", "As", "Ga", "Ga", "As", "As", "As", "As", "As", "As", "As", "As", "As", "Ga", "Ga", "Ga", "Ga", "Ga", "Ga", "Ga", "Ga", "Ga", "Ga", "As", "As", "As", "As", "As", "Ga", "As", "Ga", "As", "Ga", "As", "Ga", "As", "Ga", "As", "Ga", "As", "Ga", "As", "Ga", "As", "Ga", "As", "Ga", "As", "Ga", "As", "Ga", "As", "Ga", "As", "Ga", "As", "Ga", "As", "Ga", "As", "Ga", "As", "Ga", "As", "Ga", "As", "Ga", "As", "Ga", "As", "Ga", "As", "Ga", "As", "Ga", "As", "Ga", "As", "Ga", "As", "Ga", "As", "Ga", "As", "Ga", "As", "Ga", "As", "Ga", "As", "Ga", "As", "Ga", "As", "Ga", "As", "Ga", "As", "As", "As", "As", "As", "Ga", "Ga", "As", "Ga", "Ga", "Ga", "Ga", "Ga", "Ga", "Ga", "As", "As", "As", "As", "As", "Ga", "Ga", "Ga", "Ga", "Ga", "As", "As", "Pt", "Pt", "Pt", "Pt", "Pt", "Pt", "Pt", "Pt", "Pt", "Pt", "Pt", "Pt", "Si", "Si", "Si", "Si", "Si", "Si", "Si", "Si", "Si", "Si", "Si", "Si", "Pt", "Pt", "Pt", "Pt", "Pt", "Pt", "Mo", "Mo", "Mo", "Mo", "Mo", "Mo", "Si", "Si", "Si", "Si", "Si", "Si", "Si", "Si", "Si", "Si", "Si", "Si", "Mo", "Mo", "Mo", "Mo", "Mo", "Mo", "Pt", "Pt", "Pt", "Pt", "Pt", "Pt", "Si", "Si", "Si", "Si", "Si", "Si", "Si", "Si", "Si", "Si", "Si", "Si", "Pt", "Pt", "Pt", "Pt", "Pt", "Pt", "Pt", "Pt", "Pt", "Pt", "Pt", "Pt", "Si", "Si", "Si", "Si", "Si", "Si", "Si", "Si", "Si", "Si", "Si", "Si", "Pt", "Pt", "Pt", "Pt", "Pt", "Pt", "Mo", "Mo", "Mo", "Mo", "Mo", "Mo", "Si", "Si", "Si", "Si", "Si", "Si", "Si", "Si", "Si", "Si", "Si", "Si", "Mo", "Mo", "Mo", "Mo", "Mo", "Mo", "Pt", "Pt", "Pt", "Pt", "Pt", "Pt"], "cartesian_positions_angstrom": [[-15.639, 3.251, -18.942], [-12.283, 3.251, -18.904], [-8.941, 3.218, -18.883], [-18.973, 3.222, -18.881], [-5.621, 3.218, -18.834], [-2.244, 3.217, -18.829], [-13.962, 1.155, -18.105], [-7.252, 1.168, -18.0], [-0.589, 1.176, -17.972], [-10.637, 1.308, -18.008], [-17.279, 1.313, -18.037], [-3.934, 1.285, -17.904], [-15.754, 5.15, -17.361], [-18.782, 5.052, -17.304], [-5.511, 5.079, -17.283], [-9.149, 5.02, -17.287], [-2.359, 5.078, -17.272], [-12.146, 5.175, -17.271], [-15.453, 2.382, -16.606], [-8.852, 2.258, -16.565], [-12.53, 2.396, -16.558], [-19.006, 2.289, -16.535], [-5.772, 2.362, -16.434], [-2.107, 2.357, -16.433], [-13.986, 4.454, -15.945], [-7.339, 4.24, -15.923], [-0.527, 4.238, -15.916], [-17.234, 3.843, -15.831], [-10.652, 3.705, -15.802], [-3.94, 3.945, -15.772], [-11.489, 5.494, -14.424], [-14.053, 1.86, -14.518], [-9.671, 1.464, -14.194], [-18.299, 1.432, -14.156], [-16.519, 5.405, -14.151], [-5.82, 1.425, -14.063], [-2.105, 1.419, -14.063], [-7.722, 5.588, -13.948], [-0.199, 5.58, -13.927], [-3.963, 5.497, -13.908], [-13.939, 5.212, -13.732], [-9.946, 2.816, -12.15], [-18.134, 2.771, -12.101], [-14.028, 2.875, -12.133], [-11.996, 4.304, -12.1], [-5.954, 2.781, -12.021], [-2.045, 2.773, -12.016], [-16.087, 4.249, -11.987], [-7.955, 4.22, -11.957], [-0.05, 4.207, -11.932], [-3.998, 4.223, -11.853], [-10.024, 1.433, -10.082], [-14.032, 1.418, -10.119], [-18.055, 1.409, -10.04], [-6.011, 1.391, -9.994], [-2.003, 1.386, -9.987], [-12.02, 5.68, -10.052], [-16.046, 5.688, -10.002], [-8.021, 5.664, -9.993], [-20.053, 5.647, -9.97], [-4.007, 5.661, -9.917], [-14.027, 2.829, -8.053], [-10.033, 2.827, -8.041], [-18.038, 2.828, -8.028], [-6.029, 2.833, -8.016], [-1.996, 2.829, -8.013], [-12.034, 4.259, -8.037], [-16.029, 4.248, -8.015], [-8.035, 4.248, -8.0], [-20.038, 4.238, -7.983], [-4.01, 4.223, -7.964], [-12.029, 0.0, -6.015], [-14.034, 1.418, -6.015], [-8.019, 0.0, -6.015], [-10.024, 1.418, -6.015], [-4.01, 0.0, -6.015], [-6.015, 1.418, -6.015], [0.0, 0.0, -6.015], [-2.005, 1.418, -6.015], [-16.039, 0.0, -6.015], [-18.044, 1.418, -6.015], [-10.024, 2.835, -4.01], [-12.029, 4.253, -4.01], [-6.015, 2.835, -4.01], [-8.019, 4.253, -4.01], [-2.005, 2.835, -4.01], [-4.01, 4.253, -4.01], [-18.044, 2.835, -4.01], [0.0, 4.253, -4.01], [-14.034, 2.835, -4.01], [-16.039, 4.253, -4.01], [-8.019, 0.0, -2.005], [-10.024, 1.418, -2.005], [-4.01, 0.0, -2.005], [-6.015, 1.418, -2.005], [0.0, 0.0, -2.005], [-2.005, 1.418, -2.005], [-16.039, 0.0, -2.005], [-18.044, 1.418, -2.005], [-12.029, 0.0, -2.005], [-14.034, 1.418, -2.005], [-6.015, 2.835, 0.0], [-8.019, 4.253, 0.0], [-2.005, 2.835, 0.0], [-4.01, 4.253, 0.0], [-18.044, 2.835, 0.0], [0.0, 4.253, 0.0], [-14.034, 2.835, 0.0], [-16.039, 4.253, 0.0], [-10.024, 2.835, 0.0], [-12.029, 4.253, 0.0], [-4.01, 0.0, 2.005], [-6.015, 1.418, 2.005], [0.0, 0.0, 2.005], [-2.005, 1.418, 2.005], [-16.039, 0.0, 2.005], [-18.044, 1.418, 2.005], [-12.029, 0.0, 2.005], [-14.034, 1.418, 2.005], [-8.019, 0.0, 2.005], [-10.024, 1.418, 2.005], [-2.005, 2.835, 4.01], [-4.01, 4.253, 4.01], [-18.044, 2.835, 4.01], [0.0, 4.253, 4.01], [-14.034, 2.835, 4.01], [-16.039, 4.253, 4.01], [-10.024, 2.835, 4.01], [-12.029, 4.253, 4.01], [-6.015, 2.835, 4.01], [-8.019, 4.253, 4.01], [0.0, 0.0, 6.015], [-2.005, 1.418, 6.015], [-16.039, 0.0, 6.015], [-18.044, 1.418, 6.015], [-12.029, 0.0, 6.015], [-14.034, 1.418, 6.015], [-8.019, 0.0, 6.015], [-10.024, 1.418, 6.015], [-4.01, 0.0, 6.015], [-6.015, 1.418, 6.015], [-16.023, 4.156, 7.857], [-12.037, 4.198, 7.921], [-20.038, 4.207, 7.962], [-8.019, 4.282, 8.002], [-14.032, 2.772, 8.039], [-18.018, 2.782, 8.046], [-4.014, 4.349, 8.179], [-10.022, 2.82, 8.059], [-6.002, 2.892, 8.05], [-2.034, 2.841, 8.074], [-12.136, 5.658, 9.838], [-15.97, 5.482, 9.843], [-19.841, 5.671, 9.893], [-8.13, 5.64, 10.075], [-14.116, 1.368, 10.06], [-17.836, 1.363, 10.059], [-10.138, 1.438, 10.129], [-1.896, 1.447, 10.177], [-6.104, 1.618, 10.256], [-4.048, 5.71, 10.408], [-6.091, 3.948, 11.576], [-15.875, 3.874, 11.676], [-9.181, 3.945, 11.604], [-2.425, 3.718, 11.662], [-12.454, 4.048, 11.729], [-19.281, 4.029, 11.713], [-14.09, 2.1, 12.527], [-17.671, 2.087, 12.53], [-10.804, 2.127, 12.551], [-7.523, 1.999, 12.634], [-0.776, 2.024, 12.605], [-4.276, 1.958, 12.689], [-4.194, 4.844, 12.959], [-14.178, 4.936, 13.297], [-17.57, 4.926, 13.298], [-0.911, 4.9, 13.304], [-10.797, 4.945, 13.334], [-7.599, 4.898, 13.341], [-15.87, 1.072, 13.856], [-2.489, 1.041, 13.99], [-9.229, 1.062, 14.058], [-12.494, 1.067, 14.019], [-19.197, 1.034, 14.068], [-5.922, 0.944, 14.048], [-14.206, 3.056, 14.823], [-17.547, 3.044, 14.824], [-7.548, 3.032, 14.871], [-4.188, 3.063, 14.834], [-10.85, 3.06, 14.874], [-0.854, 3.046, 14.862], [-15.878, 4.916, 15.561], [-2.554, 4.879, 15.575], [-5.815, 4.831, 15.604], [-12.516, 4.888, 15.63], [-19.25, 4.86, 15.623], [-9.211, 4.876, 15.659], [-12.531, 2.052, 16.509], [-15.884, 2.065, 16.474], [-19.227, 2.033, 16.51], [-2.528, 2.04, 16.492], [-5.858, 2.01, 16.5], [-9.193, 2.038, 16.534], [-10.87, 0.218, 17.003], [-14.216, 0.213, 16.936], [-17.545, 0.199, 16.931], [-0.865, 0.2, 16.962], [-4.186, 0.201, 16.981], [-7.516, 0.181, 16.978], [-10.874, 3.039, 18.105], [-14.214, 3.054, 18.052], [-17.553, 3.04, 18.068], [-0.844, 3.035, 18.076], [-4.194, 3.018, 18.09], [-7.516, 3.03, 18.093], [-12.547, 4.886, 18.552], [-15.886, 4.885, 18.516], [-19.222, 4.882, 18.539], [-2.523, 4.866, 18.535], [-5.848, 4.867, 18.557], [-9.194, 4.874, 18.56], [-12.565, 2.066, 19.51], [-15.875, 2.065, 19.491], [-19.22, 2.061, 19.507], [-2.506, 2.052, 19.508], [-5.855, 2.049, 19.521], [-9.195, 2.057, 19.526], [-10.877, 0.243, 20.158], [-14.224, 0.237, 20.148], [-17.547, 0.243, 20.142], [-0.84, 0.232, 20.147], [-4.178, 0.231, 20.156], [-7.527, 0.23, 20.161], [-12.553, 3.974, 20.976], [-15.884, 3.973, 20.957], [-19.21, 3.972, 20.967], [-2.504, 3.965, 20.97], [-5.852, 3.964, 20.98], [-9.208, 3.973, 20.984], [-10.888, 2.026, 21.908], [-14.227, 2.025, 21.918], [-17.543, 2.023, 21.911], [-0.825, 2.02, 21.911], [-4.17, 2.018, 21.905], [-7.532, 2.02, 21.912], [-10.885, 4.86, 22.465], [-14.228, 4.86, 22.457], [-17.541, 4.858, 22.459], [-0.832, 4.856, 22.451], [-4.172, 4.854, 22.454], [-7.529, 4.857, 22.455], [-12.554, 1.139, 23.402], [-15.885, 1.14, 23.415], [-19.207, 1.137, 23.404], [-2.499, 1.138, 23.389], [-5.851, 1.136, 23.38], [-9.211, 1.143, 23.386], [-10.886, 3.08, 24.215], [-14.222, 3.074, 24.226], [-17.543, 3.08, 24.227], [-0.827, 3.072, 24.214], [-4.171, 3.074, 24.204], [-7.534, 3.07, 24.204], [-12.568, 4.902, 24.867], [-15.875, 4.905, 24.886], [-19.213, 4.9, 24.865], [-2.491, 4.899, 24.851], [-5.856, 4.894, 24.838], [-9.205, 4.901, 24.845], [-12.549, 2.051, 25.834], [-15.883, 2.056, 25.849], [-19.212, 2.05, 25.838], [-2.506, 2.05, 25.814], [-5.85, 2.045, 25.802], [-9.208, 2.052, 25.808], [-10.882, 0.21, 26.272], [-14.219, 0.22, 26.327], [-17.545, 0.208, 26.312], [-0.832, 0.215, 26.294], [-4.177, 0.205, 26.252], [-7.529, 0.213, 26.257], [-10.883, 3.055, 27.398], [-14.207, 3.051, 27.438], [-17.55, 3.036, 27.451], [-0.84, 3.056, 27.402], [-4.176, 3.053, 27.37], [-7.528, 3.058, 27.362], [-12.539, 4.888, 27.866], [-15.882, 4.892, 27.913], [-19.215, 4.879, 27.865], [-2.515, 4.894, 27.852], [-5.85, 4.876, 27.814], [-9.203, 4.895, 27.834], [-12.523, 2.055, 28.797], [-15.87, 2.061, 28.772], [-19.249, 2.043, 28.795], [-2.527, 2.064, 28.722], [-5.846, 2.027, 28.728], [-9.192, 2.066, 28.698]]}}, {"contact_face": "(010)", "contact_strains_percent": [3.0, -4.1], "area_angstrom2": 113.7, "formula": "As70Ga72Mo24Pt60Si78", "electron_barrier_eV": 0.86, "hole_barrier_eV": 0.37, "interface_energy_J_per_m2": 1.06, "rough_electron_barriers_at_the_semiconductors_upper_and_lower_faces_from_the_field_in_its_middle_eV": [0.98, 0.73], "k_mesh": [4, 2, 1], "largest_force_eV_per_angstrom": 0.016, "relaxation_settled": true, "thickest_mixed_layer_angstrom": 0.2, "contact_atoms": 162, "contact_atoms_over_3.6_angstrom_from_the_semiconductors": 131, "structure_from_the_learned_potential": {"lattice_angstrom": [[4.01, 5.671, 0.0], [-12.029, 11.341, 0.0], [2.951, 0.714, 49.627]], "species": ["Pt", "Pt", "Pt", "Pt", "Pt", "Pt", "Si", "Si", "Si", "Si", "Si", "Si", "Si", "Si", "Si", "Si", "Si", "Si", "Pt", "Pt", "Pt", "Pt", "Pt", "Pt", "Pt", "Pt", "Pt", "Pt", "Pt", "Pt", "Ga", "As", "Ga", "As", "Ga", "Ga", "Ga", "Ga", "As", "As", "As", "As", "Ga", "As", "As", "Ga", "As", "As", "Ga", "Ga", "Ga", "Ga", "Ga", "Ga", "Ga", "As", "Ga", "As", "As", "As", "As", "Ga", "As", "Ga", "As", "Ga", "As", "Ga", "As", "Ga", "As", "Ga", "As", "Ga", "As", "Ga", "As", "Ga", "As", "Ga", "As", "Ga", "As", "Ga", "As", "Ga", "As", "Ga", "As", "Ga", "As", "Ga", "As", "Ga", "As", "Ga", "As", "Ga", "As", "Ga", "As", "Ga", "As", "Ga", "As", "Ga", "As", "Ga", "As", "Ga", "As", "Ga", "As", "Ga", "As", "Ga", "As", "Ga", "As", "Ga", "As", "Ga", "As", "Ga", "As", "Ga", "As", "Ga", "As", "Ga", "As", "As", "As", "As", "As", "As", "Ga", "Ga", "Ga", "Ga", "Ga", "Ga", "Ga", "Ga", "Ga", "Ga", "As", "As", "As", "As", "As", "As", "Ga", "As", "Ga", "Ga", "As", "As", "As", "Ga", "Ga", "As", "As", "Ga", "Ga", "As", "Ga", "As", "Ga", "As", "Ga", "Si", "Ga", "Si", "Si", "Si", "Si", "Si", "Pt", "Pt", "Pt", "Pt", "Pt", "Pt", "Pt", "Pt", "Pt", "Pt", "Pt", "Pt", "Si", "Si", "Si", "Si", "Si", "Si", "Si", "Si", "Si", "Si", "Si", "Si", "Pt", "Pt", "Pt", "Pt", "Pt", "Pt", "Mo", "Mo", "Mo", "Mo", "Mo", "Mo", "Si", "Si", "Si", "Si", "Si", "Si", "Si", "Si", "Si", "Si", "Si", "Si", "Mo", "Mo", "Mo", "Mo", "Mo", "Mo", "Pt", "Pt", "Pt", "Pt", "Pt", "Pt", "Si", "Si", "Si", "Si", "Si", "Si", "Si", "Si", "Si", "Si", "Si", "Si", "Pt", "Pt", "Pt", "Pt", "Pt", "Pt", "Pt", "Pt", "Pt", "Pt", "Pt", "Pt", "Si", "Si", "Si", "Si", "Si", "Si", "Si", "Si", "Si", "Si", "Si", "Si", "Pt", "Pt", "Pt", "Pt", "Pt", "Pt", "Mo", "Mo", "Mo", "Mo", "Mo", "Mo", "Si", "Si", "Si", "Si", "Si", "Si", "Si", "Si", "Si", "Si", "Si", "Si", "Mo", "Mo", "Mo", "Mo", "Mo", "Mo"], "cartesian_positions_angstrom": [[0.049, 5.567, -16.735], [-4.624, 8.428, -16.684], [-1.952, 2.727, -16.71], [-2.624, 11.279, -16.652], [-9.301, 11.278, -16.633], [-7.331, 14.078, -16.606], [0.5, 3.254, -16.059], [2.573, 6.084, -16.017], [-8.846, 8.959, -15.955], [-2.112, 8.94, -15.977], [-4.094, 6.135, -15.97], [-6.818, 11.799, -15.94], [-6.225, 9.355, -15.194], [-1.524, 6.465, -15.206], [-8.952, 14.957, -15.132], [-10.931, 12.149, -15.126], [-4.201, 12.204, -15.114], [-3.474, 3.646, -15.133], [1.07, 6.981, -14.327], [-1.035, 4.125, -14.318], [-3.614, 9.88, -14.298], [-5.545, 7.169, -14.226], [-6.245, 15.608, -14.182], [-8.326, 12.76, -14.08], [-1.237, 8.303, -13.789], [1.227, 2.742, -13.77], [-3.229, 5.625, -13.76], [3.344, 5.551, -13.76], [-5.996, 11.251, -13.723], [-7.974, 8.453, -13.684], [-1.747, 10.772, -12.917], [0.656, 5.076, -12.748], [-1.287, 2.225, -12.624], [-8.247, 10.719, -12.562], [-3.41, 7.844, -12.52], [-6.176, 13.547, -12.474], [-6.295, 8.058, -11.919], [-9.278, 13.883, -11.886], [-4.691, 10.003, -11.9], [-7.629, 15.674, -11.834], [-3.883, 4.01, -11.822], [-2.137, 7.132, -10.251], [0.06, 5.863, -10.298], [2.148, 7.246, -10.198], [-6.037, 12.784, -10.058], [-8.005, 11.328, -10.022], [-9.928, 12.802, -9.837], [-6.053, 6.889, -9.851], [-7.94, 17.129, -9.897], [-4.118, 11.3, -9.876], [-3.981, 5.532, -9.894], [-2.023, 8.403, -8.103], [-1.932, 2.868, -8.064], [-6.039, 14.169, -8.03], [-6.053, 8.476, -7.993], [0.015, 4.386, -8.164], [-10.031, 14.297, -7.938], [-8.029, 9.886, -8.044], [-7.995, 15.623, -7.983], [-4.035, 9.831, -7.967], [-4.018, 4.146, -7.931], [-8.019, 11.341, -6.015], [-6.015, 12.759, -6.015], [-4.01, 5.671, -6.015], [-2.005, 7.088, -6.015], [-4.01, 11.341, -6.015], [-6.015, 7.088, -6.015], [0.0, 0.0, -6.015], [-10.024, 12.759, -6.015], [0.0, 5.671, -6.015], [2.005, 7.088, -6.015], [-6.015, 14.176, -4.01], [-8.019, 9.924, -4.01], [-2.005, 8.506, -4.01], [-4.01, 4.253, -4.01], [-6.015, 8.506, -4.01], [-4.01, 9.924, -4.01], [2.005, 2.835, -4.01], [-8.019, 15.594, -4.01], [-2.005, 2.835, -4.01], [0.0, 4.253, -4.01], [-8.019, 11.341, -2.005], [-6.015, 12.759, -2.005], [-4.01, 5.671, -2.005], [-2.005, 7.088, -2.005], [-4.01, 11.341, -2.005], [-6.015, 7.088, -2.005], [4.01, 5.671, -2.005], [-10.024, 12.759, -2.005], [0.0, 5.671, -2.005], [2.005, 7.088, -2.005], [-6.015, 14.176, 0.0], [-8.019, 9.924, 0.0], [-2.005, 8.506, 0.0], [-4.01, 4.253, 0.0], [-6.015, 8.506, 0.0], [-4.01, 9.924, 0.0], [2.005, 2.835, 0.0], [-8.019, 15.594, 0.0], [-2.005, 2.835, 0.0], [0.0, 4.253, 0.0], [-8.019, 11.341, 2.005], [-6.015, 12.759, 2.005], [-4.01, 5.671, 2.005], [-2.005, 7.088, 2.005], [-4.01, 11.341, 2.005], [-6.015, 7.088, 2.005], [0.0, 0.0, 2.005], [-10.024, 12.759, 2.005], [0.0, 5.671, 2.005], [2.005, 7.088, 2.005], [-6.015, 14.176, 4.01], [-8.019, 9.924, 4.01], [-2.005, 8.506, 4.01], [-4.01, 4.253, 4.01], [-6.015, 8.506, 4.01], [-4.01, 9.924, 4.01], [2.005, 2.835, 4.01], [-8.019, 15.594, 4.01], [-2.005, 2.835, 4.01], [0.0, 4.253, 4.01], [-8.019, 11.341, 6.015], [-6.015, 12.759, 6.015], [-4.01, 5.671, 6.015], [-2.005, 7.088, 6.015], [-4.01, 11.341, 6.015], [-6.015, 7.088, 6.015], [0.0, 0.0, 6.015], [-10.024, 12.759, 6.015], [0.0, 5.671, 6.015], [2.005, 7.088, 6.015], [-4.005, 9.911, 7.986], [-0.019, 4.223, 7.994], [-8.002, 15.625, 8.041], [-8.019, 9.95, 8.046], [-4.022, 4.238, 8.043], [-10.006, 14.203, 7.998], [-6.022, 8.527, 7.99], [-2.028, 2.806, 8.029], [-6.008, 14.184, 8.047], [-2.01, 8.476, 8.049], [-4.012, 11.362, 9.949], [-0.047, 5.599, 10.008], [-7.96, 17.056, 10.063], [-7.999, 11.378, 10.074], [-4.058, 5.638, 10.077], [-6.025, 7.088, 9.953], [-9.984, 12.828, 10.014], [1.962, 7.018, 10.018], [-2.03, 7.035, 10.066], [-5.988, 12.786, 10.084], [-4.009, 9.899, 11.88], [-6.038, 8.589, 11.87], [-0.088, 4.124, 11.977], [-2.166, 2.822, 11.961], [-9.922, 14.299, 11.988], [-7.87, 15.639, 12.07], [-7.983, 9.987, 12.1], [-4.133, 4.275, 12.138], [-2.08, 8.444, 12.095], [-5.901, 14.128, 12.189], [-9.557, 12.797, 13.831], [-6.088, 7.162, 13.804], [-0.515, 5.507, 13.907], [-3.919, 11.208, 13.897], [1.352, 7.132, 13.938], [-11.289, 11.075, 14.195], [-2.353, 7.101, 14.17], [-7.659, 11.22, 14.256], [-5.759, 12.738, 14.278], [-4.27, 5.577, 14.335], [2.926, 6.304, 15.448], [0.142, 8.208, 15.73], [-6.521, 8.158, 15.879], [-9.475, 13.783, 15.943], [-3.205, 10.148, 15.946], [-10.056, 10.086, 16.054], [-0.519, 4.437, 16.049], [-7.623, 10.199, 16.584], [-0.772, 10.374, 16.659], [-2.462, 7.887, 16.663], [1.851, 4.629, 16.788], [-5.289, 13.479, 16.718], [0.127, 2.187, 16.838], [-4.961, 9.216, 17.32], [-7.776, 14.734, 17.443], [-2.28, 3.551, 17.439], [-2.972, 12.044, 17.422], [-0.288, 6.347, 17.513], [-9.692, 11.984, 17.524], [-2.891, 5.83, 18.017], [-5.685, 11.43, 18.003], [3.743, 5.769, 18.17], [-0.899, 8.653, 18.348], [-7.691, 8.586, 18.36], [1.723, 2.942, 18.51], [-3.452, 8.245, 18.97], [-8.142, 11.026, 19.042], [-1.455, 11.074, 19.012], [-6.17, 13.866, 19.04], [1.166, 5.4, 19.147], [-0.84, 2.579, 19.132], [-1.355, 4.892, 19.812], [-8.67, 13.357, 19.893], [0.711, 7.76, 19.837], [-10.742, 10.492, 19.792], [-5.987, 7.74, 19.778], [-4.044, 10.534, 19.701], [-3.666, 6.346, 20.67], [0.981, 3.471, 20.82], [-1.683, 9.165, 20.727], [3.006, 6.309, 20.747], [-8.365, 9.127, 20.744], [-6.343, 11.959, 20.687], [-1.123, 6.82, 21.137], [-8.493, 15.309, 21.211], [-3.148, 4.02, 21.184], [-10.491, 12.428, 21.146], [-5.789, 9.64, 21.14], [-3.779, 12.439, 21.07], [-3.474, 8.23, 22.271], [1.214, 5.4, 22.345], [-1.445, 11.073, 22.272], [-0.818, 2.552, 22.332], [-8.131, 11.047, 22.294], [-6.148, 13.871, 22.28], [-6.026, 7.736, 22.708], [-1.329, 4.916, 22.74], [-4.005, 10.578, 22.697], [0.662, 7.75, 22.743], [-10.693, 10.552, 22.738], [-8.704, 13.386, 22.755], [-3.689, 6.318, 23.666], [0.988, 3.458, 23.713], [-1.683, 9.151, 23.672], [2.996, 6.3, 23.705], [-8.368, 9.122, 23.683], [-6.36, 11.964, 23.678], [-1.155, 6.837, 24.345], [-8.502, 15.317, 24.355], [-3.154, 4.005, 24.344], [-10.511, 12.477, 24.355], [-5.833, 9.657, 24.325], [-3.831, 12.488, 24.328], [-5.289, 7.249, 25.164], [-0.611, 4.418, 25.192], [-3.281, 10.084, 25.167], [1.392, 7.253, 25.19], [-9.962, 10.064, 25.188], [-7.96, 12.9, 25.187], [-2.646, 7.738, 26.07], [2.029, 4.89, 26.075], [-4.647, 4.907, 26.07], [0.021, 2.05, 26.076], [-7.322, 10.554, 26.076], [-5.32, 13.386, 26.079], [-4.983, 9.145, 26.651], [-0.313, 6.314, 26.668], [-2.979, 11.978, 26.652], [-2.316, 3.481, 26.668], [-9.668, 11.961, 26.669], [-7.661, 14.801, 26.668], [-2.938, 5.837, 27.552], [1.735, 2.984, 27.544], [-0.936, 8.672, 27.55], [3.741, 5.818, 27.55], [-7.619, 8.654, 27.554], [-5.615, 11.488, 27.558], [-3.492, 8.244, 28.398], [1.185, 5.399, 28.391], [-1.487, 11.079, 28.398], [-0.82, 2.565, 28.39], [-8.17, 11.06, 28.403], [-6.165, 13.894, 28.404], [-1.339, 4.89, 29.047], [-8.693, 13.373, 29.035], [0.664, 7.722, 29.04], [-10.696, 10.536, 29.043], [-6.017, 7.72, 29.047], [-4.011, 10.556, 29.053], [-3.668, 6.324, 30.016], [1.006, 3.47, 29.996], [-1.662, 9.159, 30.014], [3.01, 6.307, 29.992], [-8.345, 9.144, 30.025], [-6.347, 11.973, 30.022], [-1.124, 6.808, 30.434], [-8.474, 15.294, 30.419], [-3.123, 3.978, 30.424], [-10.476, 12.457, 30.421], [-5.791, 9.63, 30.441], [-3.787, 12.472, 30.441], [-3.472, 8.23, 31.597], [1.192, 5.385, 31.56], [-1.455, 11.075, 31.596], [-0.806, 2.56, 31.552], [-8.12, 11.024, 31.627], [-6.13, 13.876, 31.588], [-6.029, 7.745, 32.022], [-1.345, 4.911, 32.011], [-4.024, 10.582, 32.018], [0.672, 7.743, 31.979], [-10.698, 10.545, 31.992], [-8.686, 13.371, 31.977]]}, "structure_relaxed_in_r2scan": {"lattice_angstrom": [[4.01, 5.671, 0.0], [-12.029, 11.341, 0.0], [2.927, 0.782, 49.569]], "species": ["Pt", "Pt", "Pt", "Pt", "Pt", "Pt", "Si", "Si", "Si", "Si", "Si", "Si", "Si", "Si", "Si", "Si", "Si", "Si", "Pt", "Pt", "Pt", "Pt", "Pt", "Pt", "Pt", "Pt", "Pt", "Pt", "Pt", "Pt", "Ga", "As", "Ga", "As", "Ga", "Ga", "Ga", "Ga", "As", "As", "As", "As", "Ga", "As", "As", "Ga", "As", "As", "Ga", "Ga", "Ga", "Ga", "Ga", "Ga", "Ga", "As", "Ga", "As", "As", "As", "As", "Ga", "As", "Ga", "As", "Ga", "As", "Ga", "As", "Ga", "As", "Ga", "As", "Ga", "As", "Ga", "As", "Ga", "As", "Ga", "As", "Ga", "As", "Ga", "As", "Ga", "As", "Ga", "As", "Ga", "As", "Ga", "As", "Ga", "As", "Ga", "As", "Ga", "As", "Ga", "As", "Ga", "As", "Ga", "As", "Ga", "As", "Ga", "As", "Ga", "As", "Ga", "As", "Ga", "As", "Ga", "As", "Ga", "As", "Ga", "As", "Ga", "As", "Ga", "As", "Ga", "As", "Ga", "As", "Ga", "As", "As", "As", "As", "As", "As", "Ga", "Ga", "Ga", "Ga", "Ga", "Ga", "Ga", "Ga", "Ga", "Ga", "As", "As", "As", "As", "As", "As", "Ga", "As", "Ga", "Ga", "As", "As", "As", "Ga", "Ga", "As", "As", "Ga", "Ga", "As", "Ga", "As", "Ga", "As", "Ga", "Si", "Ga", "Si", "Si", "Si", "Si", "Si", "Pt", "Pt", "Pt", "Pt", "Pt", "Pt", "Pt", "Pt", "Pt", "Pt", "Pt", "Pt", "Si", "Si", "Si", "Si", "Si", "Si", "Si", "Si", "Si", "Si", "Si", "Si", "Pt", "Pt", "Pt", "Pt", "Pt", "Pt", "Mo", "Mo", "Mo", "Mo", "Mo", "Mo", "Si", "Si", "Si", "Si", "Si", "Si", "Si", "Si", "Si", "Si", "Si", "Si", "Mo", "Mo", "Mo", "Mo", "Mo", "Mo", "Pt", "Pt", "Pt", "Pt", "Pt", "Pt", "Si", "Si", "Si", "Si", "Si", "Si", "Si", "Si", "Si", "Si", "Si", "Si", "Pt", "Pt", "Pt", "Pt", "Pt", "Pt", "Pt", "Pt", "Pt", "Pt", "Pt", "Pt", "Si", "Si", "Si", "Si", "Si", "Si", "Si", "Si", "Si", "Si", "Si", "Si", "Pt", "Pt", "Pt", "Pt", "Pt", "Pt", "Mo", "Mo", "Mo", "Mo", "Mo", "Mo", "Si", "Si", "Si", "Si", "Si", "Si", "Si", "Si", "Si", "Si", "Si", "Si", "Mo", "Mo", "Mo", "Mo", "Mo", "Mo"], "cartesian_positions_angstrom": [[0.094, 5.534, -16.68], [-4.59, 8.382, -16.623], [-1.924, 2.648, -16.675], [-2.562, 11.216, -16.592], [-9.238, 11.219, -16.614], [-7.275, 14.063, -16.539], [0.503, 3.222, -16.066], [2.584, 6.026, -16.022], [-8.805, 8.901, -15.956], [-2.104, 8.871, -15.979], [-4.086, 6.082, -15.972], [-6.805, 11.763, -15.937], [-6.205, 9.339, -15.114], [-1.53, 6.414, -15.172], [-8.927, 14.942, -15.074], [-10.839, 12.189, -15.147], [-4.139, 12.189, -15.117], [-3.442, 3.575, -15.14], [1.129, 6.888, -14.253], [-1.071, 4.052, -14.311], [-3.594, 9.809, -14.241], [-5.536, 7.119, -14.193], [-6.144, 15.647, -14.18], [-8.4, 12.659, -14.101], [-1.171, 8.288, -13.797], [1.209, 2.759, -13.748], [-3.254, 5.54, -13.772], [3.491, 5.591, -13.8], [-5.896, 11.317, -13.718], [-7.985, 8.385, -13.656], [-1.731, 10.742, -12.882], [0.505, 5.015, -12.69], [-1.227, 2.121, -12.578], [-8.116, 10.647, -12.529], [-3.31, 7.75, -12.507], [-6.194, 13.54, -12.454], [-6.238, 8.069, -11.928], [-9.222, 13.922, -11.935], [-4.675, 10.023, -11.913], [-7.569, 15.706, -11.852], [-3.893, 3.944, -11.798], [-2.181, 7.1, -10.192], [0.022, 5.851, -10.297], [2.134, 7.208, -10.175], [-6.035, 12.782, -10.032], [-8.0, 11.326, -10.015], [-9.897, 12.842, -9.876], [-6.052, 6.916, -9.843], [-7.899, 17.141, -9.904], [-4.096, 11.309, -9.888], [-4.031, 5.498, -9.899], [-2.048, 8.414, -8.084], [-1.938, 2.854, -8.058], [-6.042, 14.171, -8.015], [-6.055, 8.489, -7.982], [0.008, 4.382, -8.154], [-10.025, 14.296, -7.947], [-8.037, 9.892, -8.033], [-7.986, 15.636, -7.988], [-4.039, 9.854, -7.966], [-4.027, 4.138, -7.926], [-8.019, 11.341, -6.015], [-6.015, 12.759, -6.015], [-4.01, 5.671, -6.015], [-2.005, 7.088, -6.015], [-4.01, 11.341, -6.015], [-6.015, 7.088, -6.015], [0.0, 0.0, -6.015], [-10.024, 12.759, -6.015], [0.0, 5.671, -6.015], [2.005, 7.088, -6.015], [-6.015, 14.176, -4.01], [-8.019, 9.924, -4.01], [-2.005, 8.506, -4.01], [-4.01, 4.253, -4.01], [-6.015, 8.506, -4.01], [-4.01, 9.924, -4.01], [2.005, 2.835, -4.01], [-8.019, 15.594, -4.01], [-2.005, 2.835, -4.01], [0.0, 4.253, -4.01], [-8.019, 11.341, -2.005], [-6.015, 12.759, -2.005], [-4.01, 5.671, -2.005], [-2.005, 7.088, -2.005], [-4.01, 11.341, -2.005], [-6.015, 7.088, -2.005], [4.01, 5.671, -2.005], [-10.024, 12.759, -2.005], [0.0, 5.671, -2.005], [2.005, 7.088, -2.005], [-6.015, 14.176, 0.0], [-8.019, 9.924, 0.0], [-2.005, 8.506, 0.0], [-4.01, 4.253, 0.0], [-6.015, 8.506, 0.0], [-4.01, 9.924, 0.0], [2.005, 2.835, 0.0], [-8.019, 15.594, 0.0], [-2.005, 2.835, 0.0], [0.0, 4.253, 0.0], [-8.019, 11.341, 2.005], [-6.015, 12.759, 2.005], [-4.01, 5.671, 2.005], [-2.005, 7.088, 2.005], [-4.01, 11.341, 2.005], [-6.015, 7.088, 2.005], [0.0, 0.0, 2.005], [-10.024, 12.759, 2.005], [0.0, 5.671, 2.005], [2.005, 7.088, 2.005], [-6.015, 14.176, 4.01], [-8.019, 9.924, 4.01], [-2.005, 8.506, 4.01], [-4.01, 4.253, 4.01], [-6.015, 8.506, 4.01], [-4.01, 9.924, 4.01], [2.005, 2.835, 4.01], [-8.019, 15.594, 4.01], [-2.005, 2.835, 4.01], [0.0, 4.253, 4.01], [-8.019, 11.341, 6.015], [-6.015, 12.759, 6.015], [-4.01, 5.671, 6.015], [-2.005, 7.088, 6.015], [-4.01, 11.341, 6.015], [-6.015, 7.088, 6.015], [0.0, 0.0, 6.015], [-10.024, 12.759, 6.015], [0.0, 5.671, 6.015], [2.005, 7.088, 6.015], [-4.02, 9.916, 7.988], [-0.024, 4.218, 7.984], [-8.007, 15.636, 8.047], [-8.032, 9.95, 8.044], [-4.029, 4.232, 8.028], [-10.008, 14.206, 7.999], [-6.034, 8.527, 7.986], [-2.033, 2.802, 8.028], [-6.025, 14.185, 8.047], [-2.024, 8.478, 8.045], [-4.04, 11.363, 9.952], [-0.059, 5.594, 9.993], [-7.962, 17.075, 10.068], [-8.026, 11.378, 10.066], [-4.07, 5.635, 10.049], [-6.04, 7.078, 9.938], [-9.988, 12.855, 10.029], [1.952, 7.012, 10.007], [-2.045, 7.027, 10.046], [-6.02, 12.79, 10.09], [-4.035, 9.902, 11.879], [-6.044, 8.556, 11.856], [-0.112, 4.133, 11.961], [-2.176, 2.811, 11.942], [-9.935, 14.346, 11.998], [-7.89, 15.713, 12.109], [-8.005, 9.941, 12.074], [-4.154, 4.255, 12.086], [-2.11, 8.434, 12.064], [-5.96, 14.124, 12.195], [-9.522, 12.817, 13.82], [-6.102, 7.128, 13.804], [-0.55, 5.507, 13.895], [-3.951, 11.195, 13.912], [1.3, 7.151, 13.942], [-11.279, 11.156, 14.256], [-2.385, 7.098, 14.145], [-7.677, 11.186, 14.201], [-5.778, 12.714, 14.294], [-4.271, 5.537, 14.273], [2.851, 6.31, 15.508], [0.107, 8.309, 15.664], [-6.541, 8.135, 15.874], [-9.434, 13.758, 15.957], [-3.214, 10.133, 15.954], [-10.051, 10.075, 16.082], [-0.524, 4.452, 16.039], [-7.582, 10.212, 16.614], [-0.771, 10.42, 16.694], [-2.47, 7.874, 16.675], [1.821, 4.588, 16.782], [-5.29, 13.477, 16.75], [0.142, 2.187, 16.834], [-4.978, 9.175, 17.307], [-7.76, 14.71, 17.438], [-2.294, 3.524, 17.415], [-2.976, 12.034, 17.422], [-0.251, 6.383, 17.475], [-9.67, 11.976, 17.533], [-2.833, 5.817, 18.039], [-5.604, 11.412, 18.032], [3.818, 5.729, 18.136], [-0.873, 8.637, 18.321], [-7.688, 8.554, 18.369], [1.786, 2.918, 18.495], [-3.434, 8.244, 18.974], [-8.082, 11.027, 19.046], [-1.419, 11.084, 19.02], [-6.162, 13.873, 19.069], [1.193, 5.407, 19.125], [-0.853, 2.578, 19.128], [-1.296, 4.898, 19.768], [-8.622, 13.322, 19.87], [0.742, 7.731, 19.805], [-10.672, 10.511, 19.775], [-5.96, 7.712, 19.764], [-3.99, 10.529, 19.701], [-3.626, 6.344, 20.674], [1.036, 3.474, 20.805], [-1.625, 9.172, 20.718], [3.051, 6.3, 20.729], [-8.309, 9.134, 20.751], [-6.297, 11.958, 20.711], [-1.085, 6.816, 21.114], [-8.431, 15.288, 21.145], [-3.087, 4.002, 21.115], [-10.453, 12.436, 21.144], [-5.74, 9.623, 21.096], [-3.742, 12.441, 21.074], [-3.425, 8.232, 22.273], [1.249, 5.4, 22.33], [-1.413, 11.071, 22.282], [-0.766, 2.547, 22.319], [-8.102, 11.05, 22.307], [-6.102, 13.878, 22.297], [-5.994, 7.741, 22.69], [-1.305, 4.911, 22.706], [-3.988, 10.577, 22.684], [0.689, 7.758, 22.706], [-10.676, 10.556, 22.722], [-8.671, 13.397, 22.734], [-3.652, 6.331, 23.679], [1.019, 3.477, 23.72], [-1.654, 9.164, 23.688], [3.023, 6.316, 23.706], [-8.337, 9.143, 23.707], [-6.327, 11.981, 23.697], [-1.172, 6.847, 24.295], [-8.525, 15.334, 24.314], [-3.178, 4.016, 24.298], [-10.529, 12.494, 24.311], [-5.858, 9.666, 24.291], [-3.846, 12.503, 24.292], [-5.281, 7.26, 25.156], [-0.613, 4.43, 25.17], [-3.279, 10.096, 25.159], [1.392, 7.266, 25.167], [-9.96, 10.084, 25.177], [-7.956, 12.921, 25.179], [-2.64, 7.74, 26.069], [2.037, 4.902, 26.069], [-4.642, 4.913, 26.069], [0.028, 2.063, 26.068], [-7.314, 10.568, 26.078], [-5.313, 13.398, 26.079], [-4.976, 9.155, 26.615], [-0.303, 6.322, 26.617], [-2.97, 11.99, 26.615], [-2.308, 3.489, 26.619], [-9.658, 11.978, 26.626], [-7.649, 14.82, 26.625], [-2.95, 5.85, 27.527], [1.725, 3.005, 27.512], [-0.947, 8.686, 27.52], [3.734, 5.839, 27.516], [-7.627, 8.674, 27.528], [-5.622, 11.507, 27.533], [-3.513, 8.262, 28.399], [1.163, 5.418, 28.385], [-1.508, 11.095, 28.398], [-0.842, 2.584, 28.383], [-8.192, 11.081, 28.404], [-6.186, 13.917, 28.403], [-1.323, 4.905, 28.984], [-8.673, 13.397, 28.968], [0.678, 7.741, 28.973], [-10.675, 10.562, 28.978], [-5.997, 7.739, 28.987], [-3.992, 10.578, 28.995], [-3.653, 6.333, 30.003], [1.024, 3.482, 29.973], [-1.651, 9.169, 30.006], [3.026, 6.316, 29.968], [-8.326, 9.154, 30.009], [-6.33, 11.996, 30.012], [-1.1, 6.812, 30.372], [-8.446, 15.306, 30.354], [-3.102, 3.981, 30.366], [-10.453, 12.469, 30.36], [-5.766, 9.644, 30.38], [-3.757, 12.478, 30.391], [-3.446, 8.237, 31.593], [1.227, 5.387, 31.561], [-1.436, 11.084, 31.593], [-0.795, 2.567, 31.526], [-8.112, 11.045, 31.601], [-6.102, 13.903, 31.586], [-6.0, 7.77, 31.956], [-1.329, 4.917, 31.948], [-3.997, 10.593, 31.978], [0.679, 7.752, 31.925], [-10.689, 10.573, 31.932], [-8.659, 13.4, 31.905]]}}], "notes_on_the_results": {"notes": ["the search could add or remove atoms at the chemical potentials given, as if from a reservoir, and the interface energy includes what that gained; had the two crystals been their only source, with pure elements left over, the same cells would give 2.05 J/m², or less if those elements reacted in turn", "the calculated gap is 0.2 to 0.4 eV narrower than the measured one"]}, "run_times": ["structure search with the learned potential PET-MAD, 5 runs (154 to 304 atoms): 874 to 1,767 s each on 16 vCPUs (AMD EPYC).", "r²SCAN relaxation in our DFT code, 3 runs (239 to 304 atoms): 565 to 2,301 s each on 60 vCPUs (Intel Xeon).", "r²SCAN single point in our DFT code (239 atoms): 648 s on 60 vCPUs (AMD EPYC).", "r²SCAN single point in our DFT code, 2 runs (299 to 304 atoms): 316 to 528 s each on 60 vCPUs (AMD EPYC)."]}